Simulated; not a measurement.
{"formula": "Nb6InSn", "space_group": "Amm2", "property": "electric field gradients and quadrupole couplings", "method": {"name": "r²SCAN", "program": "dft", "known_error": "In our tests on 74 crystals, 83 quadrupole couplings of various elements lay typically 10% from the measured ones, and within 25% four times in five, though small ones can be far off."}, "notes": ["The gradients are for atoms at rest. Vzz is the tensor's principal value of largest size. A coupling is the size of eQVzz/h, for the isotope's tabulated quadrupole moment Q (Stone, IAEA, INDC(NDS)-0833, 2021). A site's number counts its element's sites in the structure's order.", "Spin–orbit coupling is left out, which can move the gradients at and beside In and Sn. In our tests it moved some heavy elements' by next to nothing, and Bi's in Bi₂Se₃ by over half."], "caution": "Some of these results are doubtful; see the notes after them.", "structure": {"cell": {"a": 4.817, "b": 6.348, "c": 9.809}, "sites": [["Nb", "2a", 0, 0, 0], ["Nb", "2b", 0.5, 0, 0.2649], ["Nb", "4d", 0, 0.2452, 0.2372], ["Nb", "4e", 0.5, 0.2475, 0.0292], ["In", "2a", 0, 0, 0.4819], ["Sn", "2b", 0.5, 0, 0.7844]], "relaxed_in": "r²SCAN", "starting_structure": "a calculated one from the Alexandria database"}, "values": {"sites": {"Nb1": {"Vzz_1e21_V_per_m2": -1.76, "asymmetry": 0.53, "isotope": "93Nb", "quadrupole_coupling_size_MHz": 13.6, "highest_NQR_line_MHz": 2.22}, "Nb2": {"Vzz_1e21_V_per_m2": 5.01, "asymmetry": 0.66, "isotope": "93Nb", "quadrupole_coupling_size_MHz": 38.8, "highest_NQR_line_MHz": 6.24}, "Nb3": {"Vzz_1e21_V_per_m2": 5.32, "asymmetry": 0.96, "isotope": "93Nb", "quadrupole_coupling_size_MHz": 41.2, "highest_NQR_line_MHz": 6.32}, "Nb4": {"Vzz_1e21_V_per_m2": 6.48, "asymmetry": 0.64, "isotope": "93Nb", "quadrupole_coupling_size_MHz": 50.1, "highest_NQR_line_MHz": 8.07}, "In": {"Vzz_1e21_V_per_m2": -2.22, "asymmetry": 0.99, "isotope": "115In", "quadrupole_coupling_size_MHz": 41.5, "highest_NQR_line_MHz": 6.34}, "Sn": {"Vzz_1e21_V_per_m2": -0.95, "asymmetry": 0.94}}}, "ground_state": {"method": "r²SCAN", "program": "dft", "energy_above_hull_meV_per_atom": 21, "magnetic_order": "none"}, "notes_on_the_results": {"notes": ["By Löwdin's projections, In's p orbital along the axis of Vzz holds 0.89 electrons, and the two across it 0.84 each on average. These counts move charge from anions to cations, so they compare only between sites with like neighbours, and to about 0.03 electron. In our tests an imbalance of under 0.2 electron followed the gradient poorly.", "At Nb1, Nb2, Nb3, Nb4 and Sn, a coarser mesh of k-points may change the gradient by up to a quarter, or by 0.04 × 10²¹ V/m² where it is small.", "Where the asymmetry is near 1, Vzz's sign and axis say little."]}, "run_times": {"this_property": ["r²SCAN single point with electric field gradients, 2 runs (8 atoms): 12 s (1,280 k-points) and 37 s (2,592 k-points) on 16 vCPUs (Intel Xeon).", "r²SCAN single point (8 atoms, 576 k-points): 82 s on 4 vCPUs (Intel Xeon).", "Together these used 19 vCPU-minutes."]}}